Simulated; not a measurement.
{"formula": "MgPd4Ga3", "space_group": "R3", "property": "optical response and colour of a metal", "method": {"name": "r²SCAN", "program": "dft", "known_error": "In our tests on 21 metals, its reflectance near 633 nm missed the measured one by 4 percentage points in the median, but by 19 to 28 in copper, TiN and AuAl₂, and in an earlier test by 38 in VN."}, "notes": ["The spectrum is that of independent particles, without local fields or spin–orbit coupling. The free electrons' damping isn't calculated, but taken as 0.1 eV. The transitions between bands are smeared by 0.1 eV, and their lifetimes, which would smooth peaks and dips, are left out.", "A reflectance is a flat surface's at normal incidence, and the colour is that of its mirror reflection in daylight. They and ε are means over polarisations. The film is free-standing and has that mean ε, and the sunlight is AM1.5G. The sphere is far smaller than the wavelength, and a value for a range is a mean over photon energy. The dip is the lowest clear local minimum from 390 to 750 nm, and its place is only rough.", "The lowest plasmon is taken as the first energy at which ε₁ rises through zero with an ε₂ under 2, or under 5 if that zero is sharp. The strongest peak of energy loss can lie far higher. Over 8 eV ε₁ often grazes zero, so the plasmon can be many eV wide, and another zero could have counted. Its energy hasn't been tested against measurement."], "caution": "The crystal's structure or ground state is in some doubt; see the notes after the results.", "structure": {"cell": {"a": 6.909, "c": 8.71}, "sites": [["Mg", "3a", 0, 0, 0], ["Pd", "3a", 0, 0, 0.3054], ["Pd", "9b", 0.0225, 0.7608, 0.7677], ["Ga", "9b", 0.0985, 0.39, 0.2079]], "relaxed_in": "r²SCAN", "starting_structure": "a guess, made by putting other elements into another crystal's structure, and relaxing or resizing it with learned potentials"}, "values": {"unscreened_plasma_energy_of_free_electrons_eV": 5.41, "least_unscreened_plasma_energy_over_polarisations_eV": 5.16, "polarisation_of_plasmon_and_onset": "none, as they are those of the mean ε", "lowest_plasmon_eV": 13.22, "interband_onset_eV": null, "reflectance_percent": {"450 nm": 54, "550 nm": 54, "633 nm": 55, "650 nm": 53}, "permittivity_at_633_nm": {"ε1": -2.1, "ε2": 19}, "dip_in_reflectance": {"wavelength_nm": 670, "reflectance_percent": 52}, "interband_ε2": {"0.5 eV": 71, "0.75 eV": 42, "1 eV": 22, "1.25 eV": 18, "1.5 eV": 18, "2 eV": 19, "3 eV": 10, "5 eV": 6.5}, "plasmonic_quality_−ε1/ε2_at_633_nm": 0.11, "colour_CIELAB": {"L*": 79, "a*": 1, "b*": 2, "C*": 2}, "sunlight_absorbed_by_an_opaque_piece_percent": 38, "daylight_through_a_10_nm_film_percent": 27, "width_of_hyperbolic_range_eV": 0.0, "absorption_of_a_small_sphere_in_water_um2_per_um3": {"400 to 700 nm": 19, "700 to 1350 nm": 6.4}, "mean_interband_ε2_from_800_to_2500_nm": 31}, "ground_state": {"method": "r²SCAN", "program": "dft", "energy_above_hull_meV_per_atom": 13, "magnetic_order": "none"}, "notes_on_the_results": {"notes": ["The free electrons' plasma energy is 5.41 eV (5.5 across c and 5.2 along c). With the transitions between bands, the lowest plasmon lies at 13.22 eV, where the mean ε₁ rises through zero and ε₂, with the free electrons' part, is 1.6.", "The mean ε₂ of the transitions between bands is already over 1 at 0.3 eV, the lowest energy that is looked at, so no onset is given. A clear window, in which it stays under 1 just above the plasmon, is looked for only where the plasmon lies under 5 eV.", "At 633 nm, depending on the polarisation, it reflects 53% across c and 59% along c, a contrast of 6 points.", "The absorption of a small sphere of it in water has no strong, clear peak between 0.5 and 5 eV, but rises to 68 μm² per μm³ by 5 eV. The sphere's plasmon needs ε₁ near −3.5 and a small ε₂.", "The remaining notes are on the crystal's structure and ground state.", "Learned potentials relaxed some other structures of this formula and put them higher, and DFT didn't calculate them, so one may still be lower."]}, "run_times": {"this_property": ["r²SCAN single point with independent-particle optics (8 atoms, 500 k-points, 120 bands, k·p interpolation between the k-points): 2.1 min on 4 vCPUs (AMD EPYC)."]}}